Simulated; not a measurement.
{"formula": "Mn2OF3", "space_group": "Amm2", "property": "magnetic ground state among collinear orders", "method": {"name": "r²SCAN+U (U = 1.7 eV on Mn)", "program": "dft", "known_error": "On oxides and halides with a U in our tests, it told rightly whether a magnet has a net moment or is an antiferromagnet in 158 of 184, missed measured ordered moments by 0.3 μB on average, and gave an order to 10 of 11 that really have none. Its competing phases and elements may have used any of our builds. Put on one zero, their energies agreed within 0.13 meV per atom in nine of ten, but about one magnetic run in fifty ended in another state."}, "notes": ["The moments are spins alone, and a site's is that within a sphere whose radius is about 0.4 of its atom's shortest bond.", "A label such as Mn1 counts that element's sites, in the structure's order.", "The polarisation is averaged over about 0.1 eV."], "caution": "Some of these results are doubtful; see the notes after them.", "values": {"magnetic_order": "ferromagnetic", "kind_of_order_is_decided_in_this_method": false, "net_moment_μB_per_formula_unit": 9.0, "magnetisation_T": 1.46, "site_moments_μB": {"Mn1": 4.02, "Mn2": 3.76, "Mn3": 3.55, "Mn4": 3.96, "Mn5": 3.78, "O1": -0.04, "O2": -0.14, "O3": -0.07, "F1": 0.07, "F3": 0.04, "F4": 0.06, "F5": 0.08}, "spin_polarisation_at_fermi_level_percent": 100, "whole_band_gap_of_the_insulating_spin_eV": 5.24, "list_of_orders": [{"order": "parallel spins", "energy_meV_per_magnetic_atom": 0}, {"order": "spins opposed in none of the Mn3–Mn3 pairs at 3.13 Å, none of the Mn1–Mn4 pairs at 3.16 Å, none of the Mn1–Mn3 pairs at 3.45 Å, all of the Mn3–Mn4 pairs at 3.82 Å, all of the Mn1–Mn3 pairs at 3.82 Å and all of the Mn2–Mn5 pairs at 3.82 Å", "energy_meV_per_magnetic_atom": 6.6}, {"order": "spins opposed in none of the Mn3–Mn3 pairs at 3.13 Å, all of the Mn1–Mn4 pairs at 3.16 Å, all of the Mn1–Mn3 pairs at 3.45 Å, all of the Mn3–Mn4 pairs at 3.82 Å, none of the Mn1–Mn3 pairs at 3.82 Å and all of the Mn2–Mn5 pairs at 3.82 Å", "energy_meV_per_magnetic_atom": 13.5}, {"order": "spins opposed in all of the Mn3–Mn3 pairs at 3.13 Å, half of the Mn1–Mn4 pairs at 3.16 Å, half of the Mn1–Mn3 pairs at 3.45 Å, none of the Mn3–Mn4 pairs at 3.82 Å, half of the Mn1–Mn3 pairs at 3.82 Å and half of the Mn2–Mn5 pairs at 3.82 Å", "energy_meV_per_magnetic_atom": 44}]}, "structure": {"cell": {"a": 12.544, "b": 6.956, "c": 6.609}, "sites": [["Mn", "2a", 0, 0, 0], ["Mn", "2b", 0.5, 0, 0.0784], ["Mn", "4c", 0.1246, 0, 0.5354], ["Mn", "4c", 0.2486, 0, 0.0733], ["Mn", "4c", 0.3745, 0, 0.5433], ["O", "2a", 0, 0, 0.7017], ["O", "2b", 0.5, 0, 0.3678], ["O", "4c", 0.2473, 0, 0.3696], ["F", "2a", 0, 0, 0.3147], ["F", "2b", 0.5, 0, 0.764], ["F", "4c", 0.2546, 0, 0.7575], ["F", "8f", 0.1253, 0.2063, 0.0353], ["F", "8f", 0.3768, 0.1948, 0.0661]], "relaxed_in": "r²SCAN+U (U = 1.7 eV on Mn)", "starting_structure": "a calculated one from the Materials Project"}, "ground_state": {"method": "r²SCAN+U", "program": "dft", "energy_above_hull_meV_per_atom": 50}, "notes_on_the_results": {"notes": ["By their coarse meshes of k-points, the list's energies can be several meV off.", "Another structure of this formula, one from the Materials Project in space group Imma, lies 19 meV per atom below the crystal.", "This is the lowest state found from 43 collinear starts. The list's distances and energies, per Mn, are from rougher runs with fewer k-points, on the structure relaxed from parallel spins. The list leaves out further states, from +13.5 up.", "The electrons with a U may settle in several states, and this is the lowest that a search found in this cell.", "It is a half-metal, with its gap in the minority spin.", "The crystal comes out as a metal with its U, which suits insulators: a U favours moments, and an order of charges or orbitals that would open a gap can be missed."]}}